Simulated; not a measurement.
{"formula": "VNiIr6", "space_group": "Fmmm", "property": "orbital make-up of the electronic states", "method": {"name": "r²SCAN, with Löwdin's projections of the states", "program": "our DFT code", "known_error": "In our tests on 61 crystals, our DFT code and VASP agreed within 0.05 eV on a centre and 1 point on a share nine times in ten, but another choice of orbitals often changes a share by 10 to 60% of itself, and typically moves a centre by 0.1 eV, or by 0.3 for an early metal's d and 0.7 for a metal's p."}, "notes": ["Our DFT code projects the states on free atoms' orbitals, made orthogonal by Löwdin's method, and our own script averages over energy, so counts and shares are approximate.", "A shell's centre is the mean energy of the middle 80% of its filled states, over all its element's atoms, and its marks are the means around their 10% and 90% points. Its count includes its share of the bonds, so a formally empty shell has one too.", "Energies are from the Fermi level, and states are counted down to −12 eV, or −17 for V 3d. A shell may have gaps between its marks, so its centre is a mean and needn't be a level. Weight in a distant band can pull a mark far out, and the centre too.", "Densities of states are of both spins, and are converged to about 5%, except beside narrow peaks and in dips. Those at the Fermi level are averaged over about 0.1 eV, so beside a steep edge they take in its tail.", "The rest of the states lies in shells that aren't named, such as most elements' outer s, or in no orbital, as between the atoms. Most metals' empty p shells aren't projected on, so their neighbours' counts and shares take in part of that weight.", "These states are calculated without spin–orbit coupling, which would split Ir 5d."], "structure": {"cell": {"a": 5.403, "b": 7.502, "c": 10.756}, "sites": [["V", "4a", 0, 0, 0], ["Ni", "4b", 0, 0, 0.5], ["Ir", "8i", 0, 0, 0.2528], ["Ir", "16j", 0.25, 0.25, 0.122]], "relaxed_in": "r²SCAN", "starting_structure": "a calculated one from the Alexandria database"}, "values": {"filled_shells": {"V 3d": {"electrons_per_atom": 3.8, "centre_eV": -2.42, "lower_mark_eV": -5.8, "upper_mark_eV": -0.4}, "Ni 3d": {"electrons_per_atom": 8.8, "centre_eV": -2.1, "lower_mark_eV": -4.3, "upper_mark_eV": -0.7}, "Ir 5d": {"electrons_per_atom": 7.9, "centre_eV": -3.87, "lower_mark_eV": -6.7, "upper_mark_eV": -0.9}}, "states_at_the_fermi_level_per_eV_per_atom": 0.89, "mean_states_per_eV_per_atom_in_ranges_from_the_fermi_level": {"−1.5 to 0 eV": 1.05, "−0.3 to 0 eV": 1.0, "0 to 0.3 eV": 0.85, "0 to 1.5 eV": 0.98}, "shares_at_the_fermi_level_percent": {"Ir 5d": 65, "V 3d": 14, "Ni 3d": 14, "the rest": 6}, "states_at_the_fermi_level_per_eV_per_atom_of_its_element": {"V 3d": 1.01, "Ni 3d": 1.01, "Ir 5d": 0.78}}, "ground_state": {"method": "r²SCAN", "program": "our DFT code", "energy_above_hull_meV_per_atom": 90, "magnetic_order": "none"}, "notes_on_the_results": {"notes": ["Within 1.5 eV of the Fermi level the density of states, per eV and atom and averaged over about 0.1 eV, is highest (1.41) at the lower end of that range. Within 1.5 eV of the Fermi level it is lowest (0.81) at +0.30 eV."]}, "run_times": {"this_property": ["Our DFT code, r²SCAN single point with density of states (8 atoms, 9×9×9 k-mesh, 16×16×16 k-mesh for the density of states): 22 s on 16 vCPUs (AMD EPYC)."]}}